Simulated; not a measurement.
{"formula": "Na4VO4", "space_group": "P-1", "property": "electric field gradients and quadrupole couplings", "method": {"name": "r²SCAN+U (U = 1 eV on V)", "program": "dft", "known_error": "In our tests on 74 crystals, none a known magnet or with a U, 83 quadrupole couplings lay typically 10% from the measured ones, but small ones can be far off, and in four salts with nearly degenerate d orbitals Fe's Mössbauer splittings were mostly 1.6 to 3 times too large."}, "notes": ["The gradients are for atoms at rest. Vzz is the tensor's principal value of largest size. A coupling is the size of eQVzz/h, for the isotope's tabulated quadrupole moment Q (Stone, IAEA, INDC(NDS)-0833, 2021). A site's number counts its element's sites in the structure's order.", "The gradients are those of the magnetic state, whose order, uneven filling of the orbitals or slight distortion can give a site a gradient or an asymmetry that the structure's symmetry forbids. Where it makes a site's atoms differ, the largest is given. An NQR line leaves out the hyperfine field of that order, which would split it.", "The remaining notes are on the crystal's structure and ground state.", "r²SCAN+U can choose the wrong magnetic order, or give one to a crystal that really has none.", "A U can give moments to a compound with one d electron that really has none, as it does the metal SrVO₃, and VO₂, whose ions really pair."], "caution": "Some of these results are doubtful; see the notes after them.", "values": {"sites": {"Na1": {"Vzz_1e21_V_per_m2": 1.34, "asymmetry": 0.21, "Vzz_axis": "towards a neighbouring O", "isotope": "23Na", "quadrupole_coupling_size_MHz": 3.38, "highest_NQR_line_MHz": 1.7}, "Na2": {"Vzz_1e21_V_per_m2": -0.86, "asymmetry": 0.44, "Vzz_axis": "towards a neighbouring O", "isotope": "23Na", "quadrupole_coupling_size_MHz": 2.17, "highest_NQR_line_MHz": 1.12}, "Na3": {"Vzz_1e21_V_per_m2": -1.49, "asymmetry": 0.9, "Vzz_axis": "at 36° to its shortest bond (to O)", "isotope": "23Na", "quadrupole_coupling_size_MHz": 3.75, "highest_NQR_line_MHz": 2.12}, "Na4": {"Vzz_1e21_V_per_m2": 1.62, "asymmetry": 0.51, "Vzz_axis": "at 82° to its shortest bond (to O)", "isotope": "23Na", "quadrupole_coupling_size_MHz": 4.08, "highest_NQR_line_MHz": 2.13}, "V": {"Vzz_1e21_V_per_m2": -6.14, "asymmetry": 0.56, "isotope": "51V", "quadrupole_coupling_size_MHz": 7.72, "highest_NQR_line_MHz": 1.6}, "O1": {"Vzz_1e21_V_per_m2": -2.09, "asymmetry": 0.69, "isotope": "17O", "quadrupole_coupling_size_MHz": 1.3, "highest_NQR_line_MHz": 0.36}, "O2": {"Vzz_1e21_V_per_m2": -1.03, "asymmetry": 0.24, "isotope": "17O", "quadrupole_coupling_size_MHz": 0.637, "highest_NQR_line_MHz": 0.189}, "O3": {"Vzz_1e21_V_per_m2": 2.28, "asymmetry": 0.87, "isotope": "17O", "quadrupole_coupling_size_MHz": 1.41, "highest_NQR_line_MHz": 0.381}, "O4": {"Vzz_1e21_V_per_m2": -2.51, "asymmetry": 0.57, "isotope": "17O", "quadrupole_coupling_size_MHz": 1.56, "highest_NQR_line_MHz": 0.442}}}, "structure": {"cell": {"a": 5.71, "b": 5.723, "c": 8.521, "alpha": 86.15, "beta": 70.88, "gamma": 68.69}, "sites": [["Na", "2i", 0.0441, 0.2319, 0.4344], ["Na", "2i", 0.2139, 0.7612, 0.1797], ["Na", "2i", 0.226, 0.254, 0.0146], ["Na", "2i", 0.4478, 0.264, 0.6048], ["V", "2i", 0.4016, 0.7823, 0.7562], ["O", "2i", 0.1957, 0.9815, 0.642], ["O", "2i", 0.2219, 0.641, 0.9202], ["O", "2i", 0.3211, 0.4734, 0.376], ["O", "2i", 0.4365, 0.0239, 0.1995]], "relaxed_in": "r²SCAN+U (U = 1 eV on V)", "starting_structure": "a calculated one from the Materials Project"}, "ground_state": {"method": "r²SCAN+U", "program": "dft", "energy_above_hull_meV_per_atom": 0, "magnetic_order": "antiferromagnetic"}, "notes_on_the_results": {"notes": ["Where the asymmetry is near 1, Vzz's sign and axis say little.", "The remaining notes are on the crystal's structure and ground state.", "The electrons with a U may settle in several states, and this is the lowest that a search found in this cell."]}, "run_times": {"this_property": ["r²SCAN+U single point with electric field gradients (36 atoms, 84 k-points, spin-polarised): 2.7 min on 16 vCPUs (Intel Xeon)."]}}